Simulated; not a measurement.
{"formula": "RbLiO", "space_group": "Pnma", "property": "elastic stiffness", "method": {"name": "r²SCAN, from the stresses under strains of about 1% with the atoms relaxed, at 0 K", "program": "dft", "known_error": "In our tests of r²SCAN on semiconductors and insulators without moments, the bulk modulus was typically 6% from the measured one (167 crystals), and the shear modulus 4%, mostly too high (57)."}, "notes": ["The constants are the independent ones, in Voigt's notation, with x along a and y in the plane of a and b.", "The first three moduli are a polycrystal's, as Hill's means of Reuss's and Voigt's bounds, and they give the sound speeds and the Debye temperature. The hydrostatic bulk modulus is a single crystal's, in the limit of zero pressure. The minimum conductivity is Cahill's estimate of what vibrations alone would carry in the same solid fully disordered, at high temperature, and isn't the crystal's.", "An elastically stable crystal can still have unstable vibrations.", "The remaining notes are on the crystal's structure and ground state.", "The gap in r²SCAN is typically 20 to 30% too narrow, by our tests."], "caution": "Some of these results are doubtful; see the notes after them.", "values": {"bulk_modulus_GPa": 34.4, "shear_modulus_GPa": 13.3, "young_modulus_GPa": 35.4, "poisson_ratio": 0.33, "elastically_stable": true, "elastic_constants_GPa": {"C11": 72.5, "C12": 4.9, "C13": 29.2, "C22": 116, "C23": 10.7, "C33": 43.8, "C44": 3.3, "C55": 15.9, "C66": 8.7}, "density_g_per_cm3": 3.56, "hydrostatic_bulk_modulus_GPa": 33.1, "bulk_modulus_bounds_GPa": [33.1, 35.7], "shear_modulus_bounds_GPa": [8.6, 18.1], "universal_anisotropy_index": 5.6, "bulk_over_shear_modulus": 2.59, "young_moduli_along_x_y_z_GPa": [53.0, 113, 31.4], "linear_compressibilities_along_x_y_z_per_TPa": [6.57, 6.81, 16.8], "longitudinal_sound_speed_km_per_s": 3.83, "transverse_sound_speed_km_per_s": 1.93, "mean_sound_speed_km_per_s": 2.17, "debye_temperature_K": 252, "minimum_lattice_thermal_conductivity_W_per_m_K": 0.65}, "structure": {"cell": {"a": 6.525, "b": 3.494, "c": 8.88}, "sites": [["Rb", "4c", 0.0027, 0.25, 0.1789], ["Li", "4c", 0.3977, 0.25, 0.0023], ["O", "4c", 0.187, 0.25, 0.5478]], "relaxed_in": "r²SCAN", "starting_structure": "a measured one from the Crystallography Open Database"}, "ground_state": {"method": "r²SCAN", "program": "dft", "energy_above_hull_meV_per_atom": 0, "magnetic_order": "none"}, "notes_on_the_results": {"notes": ["The crystal is so anisotropic that its polycrystal's shear modulus, and what follows from that, is only a rough guide."]}, "run_times": {"this_property": ["r²SCAN relaxation in a fixed cell for the elastic constants, 6 runs (12 atoms, 108 k-points): from 8 s to 12 s (both of those: 4 steps) on 16 vCPUs (AMD EPYC), summing to 56 s.", "r²SCAN relaxation in a fixed cell for the elastic constants (12 atoms, 108 k-points, 1 step): 9 s on 4 vCPUs (Intel Xeon 6975P-C).", "Together these used 16 vCPU-minutes."]}}